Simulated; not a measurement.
{"formula": "Cu2HfTe2Se", "space_group": "C2/m", "property": "point defect", "of": {"defect": "Se vacancy"}, "method": {"name": "r²SCAN supercell at one k-point, searched from several starting structures in PBEsol, corrected for its size, and set against HSE06's band edges", "program": "VASP 6.6.1, with our DFT code for the band edges and the permittivity, and pydefect 0.10.1 for the correction", "known_error": "Seven anion vacancies' levels were 0.6 eV from measured ones on average; formation energies were 0.5 eV off for Schottky and Frenkel pairs, nearly all in halides, and a like calculation of neutral oxygen vacancies was 0.8 eV off."}, "notes": ["Charges from +2 to −2 were calculated, in a supercell of 48 atoms whose images lie 10.8 Å apart. There, at one mean-value k-point, away from Γ, VASP relaxed ten defect structures with PBEsol, and then, with r²SCAN, the best at each charge that the defect held. A relaxation stops, often at its first step in the second functional, once it is predicted to gain under 4 meV more in the first or 8 meV in the second, and that gain is counted. One that runs out of steps may have up to 50 meV left. The size correction (after Kumagai and Oba) uses a static permittivity of 11 to 20 by axis.", "The remaining notes are on the crystal's structure and ground state.", "r²SCAN puts Cu's and Ag's filled d levels too high, so such a compound's gap is typically 0.6 to 1.1 eV too narrow, and can close."], "caution": "Some of these results are doubtful; see the notes after them.", "values": {"host_band_gap_eV": 0.89, "stable_charges": [0], "further_charges_may_be_stable": true, "transition_levels": [], "formation_energy_with_fermi_level_at_valence_band_top_eV": {"+2": 2.93, "+1": 3.15, "0": 2.89, "-1": 3.94, "-2": 5.56}, "formation_energy_with_fermi_level_in_mid_gap_eV": 2.89, "growth_for_these_energies": {"favours_the_defect": "most", "chemical_potentials_from_elements_at_0_K_eV": {"Se": -0.99}, "in_equilibrium_with": ["the phases into which the crystal would decompose, in its place", "elemental Cu", "solid Cu₇Te₄ from OQMD", "solid HfSe₂ from the Materials Project", "solid Cu₂HfTe₃ from the Materials Project"]}}, "structure": {"cell": {"a": 19.885, "b": 4.021, "c": 7.238, "beta": 98.39}, "sites": [["Cu", "4i", 0.0451, 0, 0.1569], ["Cu", "4i", 0.287, 0, 0.5761], ["Hf", "4i", 0.3579, 0, 0.9488], ["Te", "4i", 0.2498, 0, 0.2166], ["Te", "4i", 0.419, 0, 0.6294], ["Se", "4i", 0.083, 0, 0.854]], "relaxed_in": "r²SCAN", "starting_structure": "a calculated one from the Open Quantum Materials Database"}, "ground_state": {"method": "r²SCAN", "program": "our DFT code", "energy_above_hull_meV_per_atom": 14, "magnetic_order": "none"}, "notes_on_the_results": {"notes": ["Aligned by the mean electrostatic potential, HSE06's valence-band top lies 0.31 eV below r²SCAN's, and its conduction-band bottom 0.09 eV above r²SCAN's, whose gap is 0.49 eV with the supercell's settings. These values leave out spin–orbit coupling, which narrows the ground state's gap by 0.09 eV. Unless it is said below, a deep level stays put while those edges move, so its depth changes by that edge's shift.", "The defect is neutral at every Fermi level, with no level in the gap. No positive state was found to be stable in the gap (though the crossing (+2/0) lies only 0.02 eV inside the valence band). No negative state was found to be stable in the gap (though the crossing (0/−1) lies only 0.15 eV inside the conduction band).", "At a charge of 0, its 2 nearest Cu (at first 2.42 to 2.54 Å away) move by 0.1 to 0.4 Å inwards, and its 2 nearest Hf (at first 2.64 Å away) move by under 0.05 Å on average.", "At a charge of +2 it or the atoms near it can rearrange, but the best such structure that was found misses being stable by 0.04 eV where it comes nearest: its 2 nearest Cu (at first 2.42 to 2.54 Å away) move about 0.3 Å outwards, and its 2 nearest Hf (at first 2.64 Å away) move about 0.35 Å outwards.", "These energies put the crystal 14 meV per atom above its competing phases of other formulas, which is within the functional's error, so it is taken as level with them, which narrows the chemical potentials' range or fixes them.", "The charge +1 would be stable if its energy weren't taken to move with the valence-band top from r²SCAN to HSE06. In our runs HSE06 gave about two thirds of such defects a positive charge, so any level near that band may be wrong, and +1 may be stable.", "At a charge of +1 and −2, where it isn't stable, the last carriers may be the band's own, which only so small a cell holds near the defect."]}, "run_times": {"this_property": ["Our DFT code, r²SCAN single point (12 atoms, 36 k-points): 14 s on 4 vCPUs (AMD EPYC).", "Our DFT code, HSE06 single point with band energies (12 atoms, 64 k-points, bands at 4 k-points): 6.8 min on 16 vCPUs (AMD EPYC).", "Our DFT code, HSE06 single point (12 atoms, 64 k-points): 3.2 min on 16 vCPUs (AMD EPYC).", "Our DFT code, r²SCAN single point with band energies (12 atoms, 80 k-points, bands at 4 k-points): 19 s on 4 vCPUs (AMD EPYC).", "Our DFT code, r²SCAN DFPT Γ-point phonons, permittivity and Born charges with their ground state (12 atoms, 135 k-points, 375-point k-mesh for the density and further k-points of its own for the field's response): 5.8 min on 16 vCPUs (AMD EPYC).", "pydefect, finite-size charge corrections, 12 runs: 2 to 4 s each on 4 vCPUs (AMD EPYC), summing to 36 s.", "Its runs, timed or not, include those on the perfect crystal, and any on an element, but not those behind its hull of competing phases."]}}